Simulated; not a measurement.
{"formula": "Ba2Au3InGa4", "space_group": "P-4m2", "property": "orbital make-up of the electronic states", "method": {"name": "r²SCAN, with Löwdin's projections of the states", "program": "our DFT code", "known_error": "In our tests on 61 crystals, our DFT code and VASP agreed within 0.05 eV on a centre and 1 point on a share nine times in ten, but another choice of orbitals often changes a share by 10 to 60% of itself, and typically moves a centre by 0.1 eV, or by 0.3 for an early metal's d and 0.7 for a metal's p."}, "notes": ["Our DFT code projects the states on free atoms' orbitals, made orthogonal by Löwdin's method, and our own script averages over energy, so counts and shares are approximate.", "A shell's centre is the mean energy of the middle 80% of its filled states, over all its element's atoms, and its marks are the means around their 10% and 90% points. Its count includes its share of the bonds, so a formally empty shell has one too.", "Energies are from the Fermi level, and states are counted down to −12 eV, or −17 for Ba 5p, In 5s, In 5p, Ga 4s and Ga 4p. A shell may have gaps between its marks, so its centre is a mean and needn't be a level. Weight in a distant band can pull a mark far out, and the centre too.", "Densities of states are of both spins, and are converged to about 5%, except beside narrow peaks and in dips. Those at the Fermi level are averaged over about 0.1 eV, so beside a steep edge they take in its tail.", "The rest of the states lies in shells that aren't named, such as most elements' outer s, or in no orbital, as between the atoms. Most metals' empty p shells aren't projected on, so their neighbours' counts and shares take in part of that weight.", "The empty d shell of Ba is projected on for the shares, and not for the counts.", "The d shell of Ba is wide enough to take in part of the neighbours' states, so its weight at the Fermi level can be too high.", "These states are calculated without spin–orbit coupling, which would split Au 5d, Ba 5p and In 5p."], "values": {"filled_shells": {"Ba 5p": {"electrons_per_atom": 5.9, "centre_eV": -13.45, "lower_mark_eV": -13.6, "upper_mark_eV": -12.4}, "Au 5d": {"electrons_per_atom": 9.6, "centre_eV": -4.84, "lower_mark_eV": -5.8, "upper_mark_eV": -3.7}, "In 5s": {"electrons_per_atom": 1.1, "centre_eV": -5.74, "lower_mark_eV": -8.7, "upper_mark_eV": -2.1}, "In 5p": {"electrons_per_atom": 2.2, "centre_eV": -3.36, "lower_mark_eV": -8.2, "upper_mark_eV": -0.6}, "Ga 4s": {"electrons_per_atom": 1.4, "centre_eV": -6.04, "lower_mark_eV": -8.6, "upper_mark_eV": -1.7}, "Ga 4p": {"electrons_per_atom": 2.4, "centre_eV": -2.74, "lower_mark_eV": -7.5, "upper_mark_eV": -0.3}}, "states_at_the_fermi_level_per_eV_per_atom": 0.47, "mean_states_per_eV_per_atom_in_ranges_from_the_fermi_level": {"−1.5 to 0 eV": 0.45, "−0.3 to 0 eV": 0.51, "0 to 0.3 eV": 0.44, "0 to 1.5 eV": 0.35}, "shares_at_the_fermi_level_percent": {"Ga 4p": 49, "Ba 5d": 25, "Au 5d": 7, "In 5p": 6, "Ga 4s": 4, "In 5s": 1, "the rest": 9}, "states_at_the_fermi_level_per_eV_per_atom_of_its_element": {"Ba 5d": 0.59, "Au 5d": 0.1, "In 5s": 0.043, "In 5p": 0.26, "Ga 4s": 0.05, "Ga 4p": 0.58}}, "structure": {"cell": {"a": 4.596, "c": 11.066}, "sites": [["Ba", "2g", 0, 0.5, 0.2566], ["Au", "1a", 0, 0, 0], ["Au", "2g", 0, 0.5, 0.62], ["In", "1b", 0.5, 0.5, 0], ["Ga", "1c", 0.5, 0.5, 0.5], ["Ga", "1d", 0, 0, 0.5], ["Ga", "2g", 0, 0.5, 0.8595]], "relaxed_in": "r²SCAN", "starting_structure": "a calculated one from the Alexandria database"}, "ground_state": {"method": "r²SCAN", "program": "our DFT code", "energy_above_hull_meV_per_atom": 16, "magnetic_order": "none"}, "notes_on_the_results": {"notes": ["Within 1.5 eV of the Fermi level the density of states, per eV and atom and averaged over about 0.1 eV, is highest (0.61) at −0.50 eV. It stays above half of that from −2.12 to +1.18 eV, which reaches beyond those 1.5 eV. Within 1.5 eV of the Fermi level it is lowest (0.21) at +1.40 eV."]}, "run_times": {"this_property": ["Our DFT code, r²SCAN single point with density of states, 2 runs (10 atoms, 256 k-points, 1,176-point k-mesh for the density of states): 34 to 40 s each on 16 vCPUs (AMD EPYC).", "Of these, the runs added for the analysis of the shells (methods run: r²SCAN) used 11 vCPU-minutes.", "Of these, the runs added for the analysis of the Fermi level (methods run: r²SCAN) used 9.1 vCPU-minutes.", "A calculation may also rest on runs that weren't added for it."]}}